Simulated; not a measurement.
{"formula": "Sr2NiMoO6", "space_group": "P2_1/c", "property": "refractive index and optical absorption", "method": {"name": "r²SCAN+U by independent particles, moved to HSE06's gap, without excitons, local fields, phonons or spin–orbit coupling", "program": "dft", "known_error": "We have no test on magnets, and in our tests on 54 other crystals with direct gaps over 1.2 eV, it missed the refractive index measured below the gap by 3% on average."}, "notes": ["In a magnet one shift for all transitions is crude, and those within an ion's own shell, which colour many such crystals, are missing.", "The onsets share the error of HSE06's gap. In our tests on 44 magnetic insulators of 3d metals, HSE06 missed the measured gap, mostly an edge of absorption, by 0.7 eV on average, and was usually too wide.", "The remaining notes are on the crystal's structure and ground state.", "In our tests on oxides of divalent Mn or Ni, the gap in r²SCAN with a U was mostly too narrow, by up to 1.8 eV.", "r²SCAN+U can choose the wrong magnetic order, or give one to a crystal that really has none."], "values": {"refractive_index_at_long_wavelengths": 2.26, "electronic_permittivity": 5.11, "refractive_index_at_589_nm": 2.37, "birefringence_at_long_wavelengths": 0.009, "birefringence_at_589_nm": 0.009, "abbe_number": 15, "onset_of_direct_absorption_at_1_per_μm_eV": 3.67, "onset_above_band_gap_eV": 0.15, "onset_of_direct_absorption_at_10_per_μm_eV": 3.81, "direct_absorption_at_589_nm_per_μm": 0, "efficiency_of_an_ideal_solar_cell_0.5_μm_thick_by_direct_absorption_percent": 0.7}, "structure": {"cell": {"a": 5.588, "b": 5.557, "c": 9.639, "beta": 125.39}, "sites": [["Sr", "4e", 0.2515, 0.0105, 0.7495], ["Ni", "2a", 0, 0, 0], ["Mo", "2d", 0.5, 0, 0.5], ["O", "4e", 0.2125, 0.0032, 0.2589], ["O", "4e", 0.2683, 0.7265, 0.024], ["O", "4e", 0.299, 0.2426, 0.024]], "relaxed_in": "r²SCAN+U (U = 2.4 eV on Ni and 2.7 eV on Mo)", "starting_structure": "a calculated one from the Alexandria database"}, "ground_state": {"method": "r²SCAN+U", "program": "dft", "energy_above_hull_meV_per_atom": 0, "magnetic_order": "antiferromagnetic"}, "notes_on_the_results": {"notes": ["Every transition is moved up by 0.87 eV, which makes the least direct gap 3.51 eV, as in HSE06. That is also its band gap.", "The transition across r²SCAN+U's least direct gap is forbidden or nearly so: its Kane energy 2|p|²/m is under 0.01 eV. The first transition at that point whose mean Kane energy is 1 eV or more lies 0.95 eV higher.", "The polarisations' onsets lie close together: their spread, from where one reaches 1 per μm to where all do, is 0.08 eV.", "Up to 11 eV, the mean ε₂, smoothed by 0.1 eV, has peaks of 9.0 at 5.0 eV and 4.7 at 9.7 eV."]}, "run_times": {"this_property": ["HSE06 single point with band energies (40 atoms, 18 k-points, bands at 6 k-points, spin-polarised): 88 s on 32 vCPUs (AMD EPYC).", "r²SCAN+U single point with independent-particle optics (40 atoms, 80 k-points, 366 bands, k·p interpolation between the k-points, spin-polarised): 4.4 min on 16 vCPUs (AMD EPYC).", "r²SCAN+U single point with independent-particle optics (40 atoms, 80 k-points, 1 k-point for the optics, 140 empty bands, spin-polarised): 50 s on 16 vCPUs (AMD EPYC).", "Together these used 2.2 vCPU-hours."]}}